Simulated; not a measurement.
{"formula": "KZrTe2", "space_group": "R3m", "property": "band gap", "method": {"name": "HSE06, without phonons or spin–orbit coupling", "program": "dft", "known_error": "In our tests HSE06 left no gap in two magnets that are measured to have one of about 1 eV or more."}, "notes": ["The calculation keeps the crystal's symmetry, so it could miss a gap that needs orbitals or charges to order, or atoms to pair."], "caution": "Some of these results are doubtful; see the notes after them.", "structure": {"cell": {"a": 4.122, "c": 25.295}, "sites": [["K", "3a", 0, 0, 0], ["Zr", "3a", 0, 0, 0.1684], ["Te", "3a", 0, 0, 0.5701], ["Te", "3a", 0, 0, 0.7662]], "relaxed_in": "r²SCAN+rVV10", "starting_structure": "a calculated one from the Alexandria database"}, "values": {"band_gap_eV": 0.0, "sizes_of_the_largest_moments_within_atomic_spheres_μB": {"Zr": 0.45}}, "ground_state": {"method": "r²SCAN+rVV10", "program": "dft", "energy_above_hull_meV_per_atom": 22, "band_gap_eV": 0.0, "band_gap_with_spin_orbit_eV": 0.0, "magnetic_order": "ferromagnetic", "kind_of_order_is_decided_in_this_method": false}, "notes_on_the_results": {"notes": ["It isn't counted as a half-metal in HSE06: the minority spin has a gap of 0.96 eV, but the Fermi level lies at or beyond its upper edge.", "HSE06's run for the gap ends with other moments than the ground state's: the net moment per formula unit goes from 0.16 to 0.75 μB and the moment on one Zr goes from 0.10 to 0.45 μB.", "The remaining notes are on the crystal's structure and ground state.", "Another structure of this formula, one built by analogy with a form of KZrS₂, in space group R-3m, lies 8 meV per atom below the crystal.", "The magnetic order is undecided, since the lowest states are too close to rank with confidence. DFT often gives a metal weak moments that the real one lacks, so this one's may not be real."]}, "run_times": {"this_property": ["HSE06 single point with band energies (4 atoms, 196 k-points, bands at 8 k-points, spin-polarised): 38 s on 16 vCPUs (AMD EPYC)."]}}